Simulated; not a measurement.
{"formula": "Hf2Al", "space_group": "I4/mcm", "property": "optical response and colour of a metal", "method": {"name": "r²SCAN", "program": "dft", "known_error": "In our tests on 21 metals, its reflectance near 633 nm missed the measured one by 4 percentage points in the median, but by 19 to 28 in copper, TiN and AuAl₂, and in an earlier test by 38 in VN."}, "notes": ["The spectrum is that of independent particles, without local fields or spin–orbit coupling. The free electrons' damping isn't calculated, but taken as 0.1 eV. The transitions between bands are smeared by 0.1 eV, and their lifetimes, which would smooth peaks and dips, are left out.", "A reflectance is a flat surface's at normal incidence, and the colour is that of its mirror reflection in daylight. They and ε are means over polarisations. The film is free-standing and has that mean ε, and the sunlight is AM1.5G. The sphere is far smaller than the wavelength, and a value for a range is a mean over photon energy. The dip is the lowest clear local minimum from 390 to 750 nm, and its place is only rough.", "The lowest plasmon is taken as the first energy at which ε₁ rises through zero with an ε₂ under 2, or under 5 if that zero is sharp. The strongest peak of energy loss can lie far higher. Over 8 eV ε₁ often grazes zero, so the plasmon can be many eV wide, and another zero could have counted. Its energy hasn't been tested against measurement."], "structure": {"cell": {"a": 6.815, "c": 5.232}, "sites": [["Hf", "8h", 0.1513, 0.6513, 0], ["Al", "4a", 0, 0, 0.25]], "relaxed_in": "r²SCAN", "starting_structure": "a calculated one from the Materials Project"}, "values": {"unscreened_plasma_energy_of_free_electrons_eV": 3.72, "least_unscreened_plasma_energy_over_polarisations_eV": 3.12, "polarisation_of_plasmon_and_onset": "along c", "lowest_plasmon_eV": 16.91, "interband_onset_eV": null, "reflectance_percent": {"450 nm": 50, "550 nm": 49, "633 nm": 44, "650 nm": 45}, "permittivity_at_633_nm": {"ε1": 4.8, "ε2": 14}, "dip_in_reflectance": {"wavelength_nm": 630, "reflectance_percent": 44}, "interband_ε2": {"0.5 eV": 48, "0.75 eV": 35, "1 eV": 26, "1.25 eV": 21, "1.5 eV": 18, "2 eV": 14, "3 eV": 13, "5 eV": 7.7}, "colour_CIELAB": {"L*": 75, "a*": -5, "b*": -1, "C*": 5}, "sunlight_absorbed_by_an_opaque_piece_percent": 46, "daylight_through_a_10_nm_film_percent": 25, "width_of_hyperbolic_range_eV": 0.0, "absorption_of_a_small_sphere_in_water_um2_per_um3": {"400 to 700 nm": 16, "700 to 1350 nm": 6.9}, "mean_interband_ε2_from_800_to_2500_nm": 28}, "ground_state": {"method": "r²SCAN", "program": "dft", "energy_above_hull_meV_per_atom": 37, "magnetic_order": "none"}, "notes_on_the_results": {"notes": ["The free electrons' plasma energy is 3.72 eV (3.1 across c and 4.7 along c). The plasmon is given for light polarised along c, where the crystal conducts best. That polarisation's ε₁ first rises through zero at 1.93 eV, but with an ε₂ of 13 that is too damped to count as a plasmon. The lowest zero that is sharp, or has little loss, is the plasmon at 16.91 eV.", "Up to 8 eV, the mean ε₂ of the transitions between bands has local peaks of 20 at 2.4 eV and 10 at 6.2 eV. For light polarised along c, the ε₂ of the transitions between bands is already over 1 at 0.3 eV, the lowest energy that is looked at, so no onset is given. A clear window, in which it stays under 1 just above the plasmon, is looked for only where the plasmon lies under 5 eV.", "The absorption of a small sphere of it in water has no strong, clear peak between 0.5 and 5 eV, but rises to 51 μm² per μm³ by 5 eV. The sphere's plasmon needs ε₁ near −3.5 and a small ε₂.", "From 1.37 eV to 1.92 eV, ε₁ is negative for one polarisation and positive for another, and that is the widest of several such stretches. But to count as hyperbolic it has to be larger in size than ε₂ in both, and no such range is 0.05 eV wide. Within that stretch it comes nearest at 1.77 eV, where ε is 3.6 + 15i across c and −3.3 + 14i along c."]}, "run_times": {"this_property": ["r²SCAN single point with independent-particle optics (6 atoms, 500 k-points, 56 empty bands): 6.8 min on 4 vCPUs (AMD EPYC)."]}}